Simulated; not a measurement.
{"formula": "Hf2Rh2Cu2InAl", "space_group": "P-4m2", "property": "plasma frequency and Fermi velocity", "method": {"name": "r²SCAN", "program": "The DFT code and BoltzTraP2 26.3.1", "known_error": "In our tests on 28 metals, its plasma frequencies missed the measured ones by 13% in the median and were mostly too high, most of all in the magnets Fe and FeSn, at 1.7 and 2.6 times the measured."}, "notes": ["BoltzTraP2 interpolated the bands from 168 irreducible k-points. The sums over the Fermi surface are at 300 K, without spin–orbit coupling. The plasma frequency is Drude's, unscreened. All electrons are taken to have one mean free path λ, which isn't calculated. Correlations that make electrons heavier are left out."], "structure": {"cell": {"a": 4.453, "c": 6.386}, "sites": [["Hf", "1a", 0, 0, 0], ["Hf", "1c", 0.5, 0.5, 0.5], ["Rh", "2g", 0, 0.5, 0.266], ["Cu", "2g", 0, 0.5, 0.7351], ["In", "1b", 0.5, 0.5, 0], ["Al", "1d", 0, 0, 0.5]], "relaxed_in": "r²SCAN", "starting_structure": "a calculated one from the Open Quantum Materials Database"}, "values": {"plasma_frequency_eV": 4.14, "rms_fermi_velocity_1e5_m_per_s": 4.33, "resistivity_times_mean_free_path_1e-16_ohm_m2": 12.7, "lowest_plasma_frequency_eV": 4.13, "highest_plasma_frequency_eV": 4.17, "resistivity_times_mean_free_path_along_best_axis_1e-16_ohm_m2": 12.6, "resistivity_times_mean_free_path_along_worst_axis_1e-16_ohm_m2": 13.0}, "ground_state": {"method": "r²SCAN", "program": "dft", "energy_above_hull_meV_per_atom": 65, "magnetic_order": "none"}, "notes_on_the_results": {"notes": ["The plasma frequency is 4.13 eV in the ab plane and 4.17 along c, with a root mean square of 4.14. On their own k-mesh, these sums have 0.55 states per eV and atom at the Fermi level.", "The resistivity times λ is 12.6 × 10⁻¹⁶ Ω m² in the ab plane and 13.0 along c, with a harmonic mean of 12.7."]}, "run_times": {"this_property": ["r²SCAN single point with band energies, 2 runs (8 atoms, 384 k-points): 31 s (bands at 72 k-points) and 36 s (bands at 168 k-points) on 4 vCPUs.", "r²SCAN single point with band energies (8 atoms, 384 k-points, bands at 320 k-points): 24 s on 16 vCPUs (AMD EPYC).", "BoltzTraP2, band interpolation and Boltzmann transport, 2 runs (8 atoms, 6 bands): 4 s (72 irreducible k-points) and 4 s (168 irreducible k-points) on 4 vCPUs (Intel Xeon).", "Together these used 11 vCPU-minutes."]}}